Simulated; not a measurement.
{"formula": "K2NiVSe4", "space_group": "Fddd", "property": "effective masses", "method": {"name": "r²SCAN+rVV10 without spin–orbit coupling or phonons, as the bare bands' conductivity masses, averaged over each edge's carriers at 300 K", "program": "The DFT code and BoltzTraP2 26.3.1"}, "notes": ["A carrier's mass is the harmonic mean over directions.", "The distance to the next band is the least at one k-point, among the states within 0.1 eV of the edge.", "The moments are held in their order, which a real crystal may have lost at 300 K. Another order, even of nearly the same energy, can halve or double a heavy mass.", "Values are capped at 50 mₑ. A heavier mass is only rough, and the interpolation's noise can make it far too light.", "Coordinates of k are in the reciprocal axes of the conventional cell.", "The remaining notes are on the crystal's structure and ground state.", "r²SCAN's large moments can open a gap in a chalcogenide or pnictide of Fe, Co or Ni that is really a metal, as FeSe is, though a real gap may also be over twice as wide.", "r²SCAN+rVV10 can choose the wrong magnetic order, or give one to a crystal that really has none."], "caution": "Some of these results are doubtful; see the notes after them.", "structure": {"origin_choice": 2, "cell": {"a": 5.508, "b": 13.255, "c": 23.218}, "sites": [["K", "16g", 0.125, 0.125, 0.3039], ["Ni", "8a", 0.125, 0.125, 0.125], ["V", "8b", 0.125, 0.125, 0.625], ["Se", "32h", 0.1195, 0.273, 0.8194]], "relaxed_in": "r²SCAN+rVV10", "starting_structure": "a calculated one from the Alexandria database"}, "values": {"electron_mass_mₑ": 8.1, "electron_masses_by_direction_mₑ": {"along a": 3.6, "along b": 14, "along c": "over 50"}, "electron_density_of_states_mass_mₑ": 6.3, "effective_density_of_conduction_states_at_300_K_per_cm3": 4e+20, "conduction_bottom_at": "zone-boundary point k = (0, 0, 1)", "distance_to_the_next_conduction_band_of_its_spin_eV": 0.41, "hole_mass_mₑ": 5.0, "hole_masses_by_direction_mₑ": {"along a": 2.1, "along b": 8.6, "along c": "over 50"}, "hole_density_of_states_mass_mₑ": 7.2, "effective_density_of_valence_states_at_300_K_per_cm3": 4.9e+20, "valence_top_at": "zone-boundary point k = (0.5, 0.5, 0.5)", "distance_to_the_next_valence_band_of_its_spin_eV": 0.09}, "ground_state": {"method": "r²SCAN+rVV10", "program": "dft", "energy_above_hull_meV_per_atom": 5, "magnetic_order": "antiferromagnetic"}, "notes_on_the_results": {"notes": ["Electrons, whose edge lies at the zone-boundary point k = (0, 0, 1): 3.60 mₑ along a, 13.6 along b and 51 along c, with a harmonic mean of 8.10. Their density-of-states mass, with all bands and valleys, is 6.33 mₑ. At the edge's own wavevector, the next band of its spin lies 0.46 eV higher. Among the states within 0.1 eV of the edge, that vertical distance falls to about 0.41 eV.", "Holes, whose edge lies at the zone-boundary point k = (0.5, 0.5, 0.5): 2.15 mₑ along a, 8.58 along b and 51 along c, with a harmonic mean of 5.00. Their density-of-states mass, with all bands and valleys, is 7.20 mₑ. At the edge's own wavevector, the next band of its spin lies 0.21 eV lower. Among the states within 0.1 eV of the edge, that vertical distance falls to about 0.09 eV.", "HSE06 puts the conduction bottom at Γ, so the electrons' masses may differ from these.", "The gap of these bands, 0.33 eV, is well under HSE06's, 1.57, but HSE06 can overstate the gaps of such compounds, so either may be the nearer.", "The real crystal may be a metal, without these band edges."], "on_the_method": {"known_error": "We have no test on magnets or on bands as narrow as its electrons' and holes', whose masses depend strongly on the functional, and whose real carriers often hop as small polarons."}}, "run_times": {"this_property": ["r²SCAN+rVV10 single point with band energies, 5 runs (16 atoms, 120 k-points, spin-polarised): from 37 s (bands at 1 k-point) to 4.9 min (bands at 320 k-points) on 16 vCPUs (Intel Xeon), summing to 15 min.", "BoltzTraP2, band interpolation and Boltzmann transport (16 atoms, 10 bands, 215 irreducible k-points): 5 s on 4 vCPUs (AMD EPYC).", "Together these used 4.0 vCPU-hours."]}}